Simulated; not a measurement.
{"formula": "KCuCl3", "space_group": "P2_1/c", "property": "lattice thermal conductivity", "of": {"temperature_K": 600}, "method": {"name": "the phonons' Boltzmann equation with three-phonon, four-phonon and isotope scattering but none by spins, and wave-like tunnelling between branches, on forces from r²SCAN", "program": "The DFT code, phono3py 4.13 and FourPhonon 1.3, with our own scripts for the force constants", "known_error": "In our tests near 300 K, some in PBEsol, crystals that were too anharmonic for this method or had imaginary modes came out at 0.3 to 4 times the measured value."}, "notes": ["The forces are those of the antiferromagnetic state that was calculated, at 0 K. Heat that the spins carry is left out, and so is their scattering of phonons. That scattering would lower the lattice's part, above all where the spins are disordered. In our test at 300 K, MnF₂, MnO and MnTe, and NiO and Fe₂O₃ with a U, came out at 0.7 to 1.4 times their measured conductivities, but Cr₂O₃ at 3.4 times.", "An element's sites are numbered in the order in which the structure lists them.", "Wavevectors q are in the reciprocal axes of the conventional cell.", "The remaining notes are on the crystal's structure and ground state.", "r²SCAN can choose the wrong magnetic order, or give one to a crystal that really has none."], "caution": "Some of these results are doubtful; see the notes after them.", "values": {"conductivity_W_per_m_K": null}, "structure": {"cell": {"a": 4.058, "b": 13.79, "c": 8.744, "beta": 97.35}, "sites": [["K", "4e", 0.2186, 0.1698, 0.4426], ["Cu", "4e", 0.2421, 0.5496, 0.6575], ["Cl", "4e", 0.1776, 0.0983, 0.0336], ["Cl", "4e", 0.2739, 0.6989, 0.7629], ["Cl", "4e", 0.3227, 0.5085, 0.1784]], "relaxed_in": "r²SCAN", "starting_structure": "a measured one from the Crystallography Open Database"}, "ground_state": {"method": "r²SCAN", "program": "dft", "energy_above_hull_meV_per_atom": 0, "magnetic_order": "antiferromagnetic"}, "notes_on_the_results": {"notes": ["The conductivity isn't settled, since in displacements as large as thermal motion's at 600 K the cubic forces are 35.4% of the harmonic ones, and we trust force constants of the lattice at rest only up to 30%. The fitted force constants give no imaginary phonon.", "Its phonons' widths are on average 24.4% of their frequencies, counting none as over 100%, where we trust this perturbation theory only up to 8%. Without four-phonon scattering, whose calculated rates are unsure once they are so high, the mean width would be 10.3%. The solution itself came to 0.36 W/(m K), as a mean over directions. That and the figures below may be far off, and count as no values. In our tests, crystals that were too anharmonic mostly came out at 0.4 to 0.9 times their measured conductivities, but CuI at 4 times. The force constants were fitted to the forces in 70 randomly displaced supercells, with Born charges found by perturbation theory with PBEsol+U, on the crystal as relaxed in that, with a U of 7 eV on Cu.", "By direction, the solution came to 0.33 W/(m K) along a, 0.34 along b and 0.38 along c, and its principal values are 0.22, 0.34 and 0.53. The lowest lies 37° from a.", "The heat capacity is 1.68 MJ/(m³ K). In displacements as large as classical thermal motion's, the cubic forces are 35% of the harmonic ones. The strongest bonds set that figure, which says little of a loosely held atom. Over all the modes, most of which carry little heat, the phonons' widths are on average 24.4% of their frequencies, and would be 10.3% without four-phonon scattering. Four-phonon collisions make 38% of the scattering of those that carry the heat.", "Half of the heat is carried by phonons below 30 cm⁻¹, and nine tenths below 139, in a spectrum that reaches 311 and whose widest gap runs from 205 to 260. Half is carried by free paths of over 1.7 nm, in modes that hold 0.72% of the heat capacity. Half is carried by phonons that are faster than 1.6 km/s, and half by those that live longer than 0.81 ps. These medians follow whichever modes still carry the heat, so more scattering can raise them. Those figures are of the mean over directions. In the worst one, half of the heat is carried by modes that hold 0.82% of the heat capacity, and the carriers' velocities have a median component that way of 0.94 km/s, and their lifetimes a median of 0.64 ps. In the best, those are 0.96%, 1.2 km/s and 0.63 ps.", "By frequency, in steps of 20 cm⁻¹ from zero, the shares of the heat are 25, 37, 8, 6, 3, 5, 6 and 5%, with 5% above 160. By branch, counted from the lowest at each wavevector, the first 6 carry 21, 23, 11, 8, 4 and 1%, and the other 54 together 32%.", "These are the 8 modes with the largest shares of the heat on this mesh of 273 wavevectors, each with its number of equivalent wavevectors, its frequency, speed and lifetime, and their joint share: branch 1 at q = (1/13, 0, −1/7), ×2, 12 cm⁻¹, 1.9 km/s, 11 ps, 3.7%; branch 3 at q = (1/13, 0, 0), ×2, 20 cm⁻¹, 3.4 km/s, 3.1 ps, 3.5%; branch 2 at q = (0, 1/3, 0), ×2, 18 cm⁻¹, 2.2 km/s, 4.6 ps, 3.3%; branch 2 at q = (0, 0, 1/7), ×2, 11 cm⁻¹, 2.1 km/s, 8.6 ps, 3.1%; branch 4 at q = (0, 1/3, 0), ×2, 29 cm⁻¹, 3.3 km/s, 1.9 ps, 3.0%; branch 3 at q = (0, 0, 1/7), ×2, 17 cm⁻¹, 3.1 km/s, 3.7 ps, 2.9%; branch 2 at q = (1/13, 1/3, −1/7), ×4, 22 cm⁻¹, 2.2 km/s, 3.2 ps, 2.8%; branch 2 at q = (1/13, 1/3, 0), ×4, 21 cm⁻¹, 2.0 km/s, 2.8 ps, 2.4%. The modes nearest Γ also stand for the longer waves that the mesh misses, so their shares, and those of the lowest frequencies, depend on the mesh. The four-phonon rates are sampled at random, so the lifetime and share of a mode that is scattered mostly that way can be far off.", "It would be 23% higher without four-phonon scattering, the same with one isotope of each element, and the same by relaxation times, which treat every collision as resisting the flow. Tunnelling between modes gives 71% of it, or 0.26 W/(m K), which is left out of the shares of the heat above. Our own correction for the longest sound waves, which phono3py's mesh samples poorly, gives 5% of the conductivity. In grains of 100 nm, whose walls scatter every phonon, it is 0.36 W/(m K), or 100% as much. That includes 0.26 W/(m K) of tunnelling, which was calculated again with the walls' scattering added to the modes' widths. Of the heat in those grains, tunnelling aside, half is carried below 31 cm⁻¹ and nine tenths below 140, and the lowest three branches carry 53%. With tunnelling, the conductivity within such a grain is 0.32 W/(m K) along a, 0.34 along b and 0.37 along c. Tunnelling isn't calculated again for the mean values without four-phonon scattering and with one isotope of each element, but is held at 0.26 W/(m K).", "By the fitted force constants, the lowest optical mode at Γ is 30 cm⁻¹, with 52% of its kinetic energy on Cl (22% on Cl1 and 19% on Cl3), 38% on Cu and 11% on K; and the lowest mode of the waves that double the cell, at q = (0, 1/2, 0), is 19 cm⁻¹, with 51% of its kinetic energy on Cl (18% on Cl1 and 17% on Cl3), 32% on Cu and 17% on K. Under 40 cm⁻¹ the fit can be off by tens of cm⁻¹, and can hide a weak instability. A mode can be low because its atoms are heavy, so these shares needn't show which atom is held most loosely.", "At 600 K its phonons are strongly damped. Heat then also shifts their frequencies, which is left out, and can change the value by a third or more.", "A separate calculation of its harmonic spectrum, by frozen waves, found no imaginary mode at its own wavevectors.", "The remaining notes are on the crystal's structure and ground state.", "Only estimates put some other structures of this formula higher, so one may still be lower. They rest partly on stored DFT results in the DFT code's r²SCAN+rVV10, shifted by a fit to the scale of the DFT code's r²SCAN, and partly on structures that a learned potential relaxed, and DFT didn't.", "Without a U, the gap in r²SCAN of a compound with moments on an open d shell can be several times too narrow."]}, "run_times": {"this_property": ["Drawing of randomly displaced supercells: 1 s on 4 vCPUs (AMD EPYC).", "r²SCAN single point, 74 runs (spin-polarised): from 22 s (100 atoms, 2 k-points) to 2.5 min (100 atoms, 12 k-points) on 16 vCPUs (AMD EPYC), summing to 55 min.", "PBEsol+U single point, 4 runs (20 atoms, spin-polarised): from 16 s (12 k-points, light settings) to 32 s (20 k-points) on 4 vCPUs (AMD EPYC), summing to 88 s.", "PBEsol+U single point (20 atoms, 108 k-points, spin-polarised): 28 s on 16 vCPUs (AMD EPYC).", "PBEsol+U search for the lowest filling of the orbitals, 2 runs (20 atoms, spin-polarised, light settings): 20 s (8 k-points) and 26 s (6 k-points) on 4 vCPUs (AMD EPYC).", "PBEsol+U relaxation (20 atoms, 20 k-points, spin-polarised, 6 steps): 25 s on 16 vCPUs (AMD EPYC).", "PBEsol+U single point with band energies, 3 runs (20 atoms, 108 k-points, spin-polarised): from 36 s (bands at 30 k-points) to 58 s (bands at 65 k-points) on 16 vCPUs (AMD EPYC), summing to 2.4 min.", "PBEsol+U DFPT permittivity and Born charges with their ground state (20 atoms, 56 k-points, further k-points of its own for the field's response, spin-polarised): 2.4 min on 16 vCPUs (AMD EPYC).", "phono3py and FourPhonon, phonon Boltzmann transport with three-phonon scattering and randomly sampled four-phonon processes, after a fit of force constants to given forces (20 atoms, 273 three-phonon q-points): 5.6 min on 16 vCPUs (AMD EPYC).", "Together these used 18 vCPU-hours."]}}